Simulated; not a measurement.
{"formula": "WNi2Cu", "space_group": "P4/mmm", "property": "relaxed structure and formation energy", "method": {"name": "r²SCAN", "program": "dft", "known_error": "On alloys and other crystals with few anions or none in our tests, it missed measured formation enthalpies by 0.05 eV per atom and volumes by 1.5% on average. Its competing phases and elements may have used any of our builds. Put on one zero, their energies agreed within 0.13 meV per atom in nine of ten, but about one magnetic run in fifty ended in another state."}, "notes": ["A learned potential took the relaxation's first steps, and DFT finished it. No distortion of lower symmetry was looked for, except any that an order of spins or orbitals brings, so the crystal may be unstable against one.", "The values with spin–orbit coupling rest on a further run, with no atom moved. All the others leave it out.", "The hull is built from a list of measured and predicted phases of these elements, in the same method. Most of those were relaxed by a learned potential and then loosely by DFT, which in a few left the potential's cell as it was.", "In our tests the cohesive energies of 22 transition metals missed by 0.4 eV per atom on average, and a compound carries its elements' errors in proportion.", "The states at the Fermi level are averaged over about 0.1 eV.", "The formation energy is relative to bcc W, ferromagnetic fcc Ni and fcc Cu.", "Our list of phases has no other structure of this formula, so none was compared."], "structure": {"cell": {"a": 2.652, "c": 6.832}, "sites": [["W", "1a", 0, 0, 0], ["Ni", "2h", 0.5, 0.5, 0.2632], ["Cu", "1b", 0, 0, 0.5]], "relaxed_in": "r²SCAN", "before_relaxation": {"source": "a calculated one from the Alexandria database", "space_group": "P4/mmm", "cell": {"a": 2.679, "c": 6.947}, "sites": [["W", "1a", 0, 0, 0], ["Ni", "2h", 0.5, 0.5, 0.2607], ["Cu", "1b", 0, 0, 0.5]]}}, "values": {"formation_energy_eV_per_atom": 0.047, "energy_above_hull_meV_per_atom": 93, "cohesive_energy_eV_per_atom": 5.24, "band_gap_eV": 0.0, "states_at_fermi_level_per_eV_per_atom": 0.52, "unenhanced_sommerfeld_coefficient_mJ_per_K2_per_mol_of_atoms": 1.22, "density_g_per_cm3": 12.61, "volume_Å3_per_atom": 12.01, "magnetic_order": "none", "formation_energy_with_spin_orbit_eV_per_atom": 0.054, "band_gap_with_spin_orbit_eV": 0.0, "states_at_fermi_level_with_spin_orbit_per_eV_per_atom": 0.52, "dimensions_of_bonding": 3, "is_polar": false, "nearest_neighbours_Å": {"Ni–Cu": 2.48, "W–Ni": 2.6}, "neighbours": {"W": "8 Ni at 2.60 Å and 4 W at 2.65 Å [cuboctahedron]", "Ni": "4 Cu at 2.48 Å, 4 W at 2.60 Å and 4 Ni at 2.65 Å [cuboctahedron]", "Cu": "8 Ni at 2.48 Å and 4 Cu at 2.65 Å [cuboctahedron]"}, "shortest_distances_of_other_pairs_Å": {"W–Cu": 3.42}, "lowest_mixture_of_other_formulas": [{"formula": "WNi3", "space_group": "Pmmn", "share_of_atoms": 0.667, "formation_energy_eV_per_atom": -0.068, "structure_is_by_analogy": true}, {"formula": "Cu", "share_of_atoms": 0.25}, {"formula": "W", "share_of_atoms": 0.083}], "energy_above_that_mixture_meV_per_atom": 93}, "notes_on_the_results": {"notes": ["No lower state came from starting with parallel or opposed spins."]}, "run_times": {"relaxation_and_ground_state": ["The learned potential PET-OMat, first guess at the structure, which DFT may not use (4 atoms): 11 s on 4 vCPUs (AMD EPYC).", "r²SCAN single point, 13 runs: from 4 s (4 atoms, 845 k-points, light settings) to 29 s (8 atoms, 400 k-points, spin-polarised, light settings) on 4 vCPUs (Intel Xeon), summing to 2.8 min.", "r²SCAN relaxation (4 atoms, 768 k-points, 6 steps): 15 s on 4 vCPUs (Intel Xeon).", "r²SCAN relaxation (4 atoms, 4,332 k-points, 6 steps): 18 s on 16 vCPUs (Intel Xeon).", "r²SCAN single point with band energies (4 atoms, 968 k-points, bands at 403 k-points): 11 s on 4 vCPUs (Intel Xeon).", "r²SCAN single point with density of states (4 atoms, 3,456 k-points): 22 s on 4 vCPUs (Intel Xeon).", "r²SCAN+SOC single point with density of states (4 atoms, 3,456 k-points): 30 s on 16 vCPUs (Intel Xeon).", "Together these used 28 vCPU-minutes."]}}